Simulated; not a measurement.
{"title": "H• breaking the Ge–Ge back bond of (*Ge)₂(*GeCl)GeCl, on Ge(100)-(2×1), with one Cl on each dimer atom", "sort": "a radical's attack on a back bond", "process": "chemical etching, by neutral molecules or atoms in a vacuum, with no ions, light or solvent", "equation": "(*Ge)₂(*GeCl)GeCl + H(g) → (*Ge)(*GeCl)GeHCl + *Ge•", "notation": "A star marks an atom that is bound to the rest of the solid, a dot a dangling bond, and (g) one molecule or atom in the gas.", "surface": "Ge(100)-(2×1), with one Cl on each dimer atom.", "molecules": ["H, hydrogen atom"], "series": [{"series": "A radical breaks one of a surface atom's bonds (the surface: Ge(100)-(2×1), with one Cl on each dimer atom; the site: 1; the bond: to *Ge (a back bond); the atom's end groups: Cl; the atom's bonds to the solid: 3; the atom that the radical attacks: the reacting one)", "what_changes": "the etchant", "here": "H"}, {"series": "A radical breaks one of a surface atom's bonds (the etchant: H; the surface: Ge(100)-(2×1), with one Cl on each dimer atom; the site: 1; the atom's end groups: Cl; the atom's bonds to the solid: 3; the atom that the radical attacks: the reacting one; the kind of bond: one to the solid)", "what_changes": "the bond", "here": "to *Ge (a back bond)"}, {"series": "A radical breaks one of a surface atom's bonds (the etchant: H; the atom's end groups: Cl; the atom's bonds to the solid: 3; the atom that the radical attacks: the reacting one; the kind of bond: one to the solid)", "what_changes": "the surface and its site, and where an atom has unlike bonds the one that breaks", "here": "Ge(100)-(2×1), with one Cl on each dimer atom; site 1; (*Ge)₂(*GeCl)GeCl; bond to *Ge (a back bond)"}, {"series": "A radical breaks one of a surface atom's bonds (the etchant: H; the surface: Ge(100)-(2×1), with one Cl on each dimer atom; the site: 1; the atom's end groups at first: Cl; the atom that the radical attacks: the reacting one; the kind of bond: one to the solid; the earlier steps' gas: Cl₂)", "what_changes": "the number of earlier steps on that atom, and where an atom has unlike bonds the one that breaks", "here": "0, (*Ge)₂(*GeCl)GeCl, bond to *Ge (a back bond)"}, {"series": "A radical breaks one of a surface atom's bonds (the etchant: H; the surface: Ge(100)-(2×1), with one X on each dimer atom; the site: 1; the bond: to *Ge (a back bond); the atom's end groups: X; the atom's bonds to the solid: 3; the atom that the radical attacks: the reacting one)", "what_changes": "the halogen X", "here": "Cl"}], "method": {"slab": "The slab was cut from the bulk crystal, with 7 atomic layers and an H-capped back. The lowest 2 layers and their H are held. For this record DFT relaxed all but the 32 held atoms of the slab's 80 (Ge₅₆H₁₆Cl₈), in a periodic cell of 11.31 by 11.31 Å at 90° (1.28 nm²) that is 27.5 Å high.", "dft": "Plane-wave PAW DFT, with a cutoff of 510 eV (around which the plane waves fade out), a 2×2 mesh of k-points shifted from Γ by 0.5 and 0.5 of a step, Gaussian smearing of 0.01 eV and a dipole correction. Each gas is one molecule in a box, at the same cutoff. Structures were converged on r²SCAN+rVV10's own forces, to 0.03 eV/Å unless a doubt says otherwise, by our optimiser, in which a learned potential only chooses the next point. Each energy is then a single point with a search for lower electronic states, magnetic ones included. The values in HSE06-D3(BJ), rev-vdW-DF2 and RPBE are such single points on r²SCAN+rVV10's structures, and not those methods' own minima or saddles. RPBE has no dispersion term, so can put a state that dispersion binds, as it does a large adsorbed molecule, far too high.", "search": "Paths were searched with the potential PET-MAD (PET-MAD-S 1.6, learned from r²SCAN without spin), with D3(BJ) added. From 2 choices of reacting atoms it relaxed 80 poses with the bonds half made, tried to climb from 16 of them to saddles, and drove the bonds from 26 other starts, and found 0 paths. The lowest paths, if any, were then tried in DFT. A lower path, or another reaction altogether, may exist. Any barrier between the gas and the path's start wasn't searched for in DFT. Beside those counts, a second search from 39 new starts, with another learned potential, offered DFT no further path. Paths that begin after some other reaction were refused. That was so for 7 of the first search's tries, so another reaction may come first. The lowest product was also sought by a second search, from new starts. Products with no other broken bond were also sought from every side of the bond. The searches for paths gave DFT none of this step. In a further try DFT led the etchant to the bond along 5 open lines, which PET-MAD had helped to choose. On a line, one of the etchant's atoms was held near points 0.2 Å apart while the rest relaxed roughly, and was then let go. Saddles were sought freely from the humps of any line that ended as asked. Of 5 starts, 1 gave the step's new bonds with no other change, and 4 took the etchant to another atom or bond. The path that is given came from that try.", "clusters": "A value “on a cluster” is the slab's in HSE06-D3(BJ), plus the named method's less HSE06-D3(BJ)'s on H16ClGe9, which is cut from each structure around the reacting atoms, with H on its 15 cut bonds. A gas is its own cluster. Those runs are the DFT code's, all-electron and scalar-relativistic, with the functionals in x2c-TZVPPall with added diffuse functions, and with no counterpoise correction. Whatever the cluster leaves out, such as most of a molecule's binding by dispersion, stays the hybrid's. As a test of the cut, the change from r²SCAN+rVV10 to HSE06-D3(BJ) in the reaction energy differs by 0.02 eV between cluster and slab, or 2% of that value.", "zero_point_terms": "They are harmonic, from the vibrations of 9 atoms at and around the reacting bonds, with all the others held.", "warnings": "The optimiser's points go through the program's interface for dynamics, which can warn of a trajectory's energy whenever the search jumps to an unrelated structure. A real change of electronic state at a given structure shows against its single point, and is then listed as a doubt."}, "known_errors": ["For five abstractions of H from silanes and germane by H or Br atoms in the gas, whose measured activation energies are 0.03 to 0.22 eV, r²SCAN+rVV10 and HSE06-D3(BJ) gave no barrier, and CCSD(T) on r²SCAN+rVV10's paths was 67% too low, so all missed our mark. The highest step of one atom's removal didn't predict the measured activation energies of eight whole etches of Si and SiO₂, and missed our mark. Three of those, all by halogens or their atoms, had a stage for which no path to a stable product was found, and the other five were off by 0.8 eV on average (about 80%).", "In a random 44 steps with a whole barrier, a harder search from another seed moved that by a mean 0.04 eV (3%), and lowered no highest saddle by over 0.05 eV, but in two it found only a barrier 0.3 or 0.5 eV (5 or 48%) higher. Of eight with a partial or stray path, it lowered one by 1.05 eV (75% of those barriers' mean). Of 11 with no barrier, it gave a saddle in one. ", "Energies are electronic ones, extrapolated to no smearing, with no zero-point, thermal or entropy terms and no spin–orbit coupling. They hold for this slab and coverage, and the slab's size wasn't varied for this case."], "doubts": ["Semilocal DFT spreads an unpaired electron too widely, which usually lowers a radical's barriers, and can remove them.", "Some of these results are doubtful; see the notes after them."], "reacting_bonds": {"mechanism_searched": "The radical binds to the reacting Ge atom, and the bond parts. An attack on the bond's other atom is another step.", "site_and_mechanism": "directly", "bonds_to_form": ["Ge49–H81"], "bonds_to_break": ["Ge49–Ge41"]}, "outcome": "No barrier was found along this path. DFT followed it to the reacted state. It starts 0.07 eV below the reactants apart, with the gas's nearest atom 3.0 Å from one of the surface's. The etchant was led in along one line, and was let go 1.9 Å from the atom at which it was aimed. From any point to a later one the energy rose by no more than 0.01 eV. A free etchant may well be drawn to another atom first.", "values": [{"quantity": "barrier from the path's start to its end", "definition": "No saddle was found, in r²SCAN+rVV10. The other methods didn't test that.", "eV": {"r²SCAN+rVV10": 0.0}}, {"quantity": "reaction energy", "definition": "The energy of the path's end less that of the reactants apart. It's negative where the step releases energy. The product is the minimum in which this path ends, and may not be the lowest.", "eV": {"r²SCAN+rVV10": -1.02, "HSE06-D3(BJ)": -0.9, "RPBE": -0.8, "ωB97M-V on a cluster": -1.01}, "zero_point_term_to_add_eV": {"r²SCAN+rVV10": 0.19}}], "notes": ["A separate search over sites and conformers found no product of this equation alone that lies more than 0.05 eV below this path's.", "RPBE's values are less sure, since the program warned of the path's end (changed spin)."], "states": {"about": "All of these are r²SCAN+rVV10's, unless a key names another method. An atom's number is its place in the cell, and a bonded neighbour is any atom within about 1.3 times the sum of the covalent radii, which at a saddle can be a mere contact. Energies count from the surface before the step, with any arriving gas far away. Stiff vibrations are the harmonic ones above 1300 cm⁻¹, of the atoms around the reacting bonds alone. Bader's charges are left out where their basins were doubtful, and on a slab with covalent bonds between like atoms, where their signs can mislead. Löwdin's are on another scale, and are too positive by the electrons that their orbitals miss, as their mean shows. Atoms' moments are Hirshfeld's. A slab's gap and edges are those of the whole thin slab at its k-points, surface states and underside included, so they aren't the material's own. Those points omit Γ, so they can overstate even the slab's gap, and serve only to compare states. The dipole is the whole cell's, and is positive where its positive end is on top.", "in_order": [{"state": "the surface before the step", "is": "a minimum", "lengths_Å": {"Ge49–Ge41": 2.45}, "bonded_neighbours_Å": {"Ge41": "Ge49 2.45, Ge56 2.45, Ge36 2.46, Ge33 2.47", "Ge49": "Cl73 2.15, Ge41 2.45, Ge42 2.45, Ge52 2.52"}, "loewdin_charges_e": {"Ge41": -0.01, "Ge49": 0.32, "mean of all atoms": 0.03}, "gap_eV": {"r²SCAN+rVV10": 1.32, "HSE06-D3(BJ)": 1.74}, "band_edges_from_the_vacuum_eV": {"r²SCAN+rVV10": {"highest_filled": -6.41, "lowest_empty": -5.09}, "HSE06-D3(BJ)": {"highest_filled": -6.68, "lowest_empty": -4.93}}, "dipole_e_Å": -1.13}, {"state": "the arriving gas", "is": "an atom of H", "bonded_neighbours_Å": {"H81": "none"}, "loewdin_charges_e": {"H81": 0.0, "mean of all atoms": 0.0}, "moments_muB": {"molecule": 1.0, "H81": 1.0}}, {"state": "the path's start", "is": "no minimum, but the outer end of the line along which the etchant was led", "energy_eV": -0.07, "lengths_Å": {"Ge49–H81": 4.18, "Ge49–Ge41": 2.45}}, {"state": "the path's end", "is": "a minimum", "energy_eV": -1.02, "lengths_Å": {"Ge49–H81": 1.54, "Ge49–Ge41": 3.43}, "stiff_vibrations_per_cm": [2072], "bonded_neighbours_Å": {"Ge41": "Ge36 2.45, Ge33 2.45, Ge56 2.45", "Ge49": "H81 1.54, Cl73 2.17, Ge42 2.48, Ge52 2.49", "H81": "Ge49 1.54"}, "loewdin_charges_e": {"Ge41": 0.01, "Ge49": 0.38, "H81": 0.0, "mean of all atoms": 0.03}, "moments_muB": {"cell": 1.0, "Ge41": 0.43}, "gap_eV": {"r²SCAN+rVV10": 0.48, "HSE06-D3(BJ)": 0.79}, "dipole_e_Å": -1.09}]}, "structures": {"about": "Positions in Å of the reacting groups and the atoms that hold them, with the vacuum along +z. The minima and saddles are r²SCAN+rVV10's. The slab is periodic in its plane, so two bonded atoms may be printed a cell apart.", "the path's start": "Ge33 2.83 5.66 12.70; Ge36 5.66 2.83 12.47; Ge41 4.31 4.18 14.01; Ge42 7.13 7.01 14.01; Ge49 6.18 5.14 15.26; Ge52 7.96 3.35 15.26; Ge56 3.35 2.31 15.26; Cl73 5.66 5.66 17.28; H81 8.29 5.76 18.82", "the path's end": "Ge33 2.81 5.65 12.68; Ge36 5.65 2.87 12.48; Ge41 4.30 4.23 14.00; Ge42 7.15 6.97 14.07; Ge49 6.90 5.35 15.94; Ge52 8.07 3.25 15.31; Ge56 3.35 2.34 15.24; Cl73 5.00 5.30 16.97; H81 7.85 5.87 17.04"}, "notes_on_the_results": {"doubts": ["The program warned of the electronic state or energy of the path's end (changed spin)."]}, "run_times": ["search for the step's paths with the learned potential PET-MAD and D3(BJ), 2 runs (81 atoms): 526 to 4,826 s each on 16 vCPUs (AMD EPYC).", "starts for a second search with the learned potential PET-MAD and D3(BJ), 2 runs (81 atoms): 89 to 196 s each on 8 vCPUs (AMD EPYC).", "searches for saddles and their ends with a learned potential, and not DFT, 2 runs (81 atoms): 62 to 66 s each on one shared H100.", "search for the lowest product with the learned potential PET-MAD and D3(BJ) (81 atoms): 115 s on 16 vCPUs (Intel Xeon).", "r²SCAN+rVV10 relaxation, with the learned potential PET-MAD choosing the steps, 10 runs (80 to 81 atoms): 46 to 647 s each on 16 vCPUs (AMD EPYC, Intel Xeon).", "r²SCAN+rVV10 single point, with a search for lower electronic states, 15 runs (80 to 81 atoms): 91 to 931 s each on 16 vCPUs (AMD EPYC, Intel Xeon).", "r²SCAN+rVV10 relaxation of a molecule in the DFT code, with the learned potential PET-MAD choosing the steps (1 atoms): 36 s on 8 vCPUs (AMD EPYC).", "r²SCAN+rVV10 single point of a molecule in the DFT code, with a search for lower electronic states (1 atoms): 39 s on 8 vCPUs (AMD EPYC).", "rev-vdW-DF2 single point of a molecule in the DFT code, with a search for lower electronic states (1 atoms): 11 s on 8 vCPUs (AMD EPYC).", "RPBE single point of a molecule in the DFT code, with a search for lower electronic states (1 atoms): 8 s on 8 vCPUs (AMD EPYC).", "HSE06-D3(BJ) single point of a molecule in the DFT code, with a search for lower electronic states (1 atoms): 8 s on 8 vCPUs (AMD EPYC).", "rev-vdW-DF2 single point, with a search for lower electronic states, 4 runs (80 to 81 atoms): 101 to 521 s each on 16 vCPUs (AMD EPYC, Intel Xeon).", "RPBE single point, with a search for lower electronic states, 4 runs (80 to 81 atoms): 53 to 116 s each on 16 vCPUs (AMD EPYC).", "HSE06-D3(BJ) single point, with a search for lower electronic states, 3 runs (80 to 81 atoms): 23 to 36 s each on one H200.", "r²SCAN+rVV10 force constants by finite differences in the DFT code, 8 runs (80 to 81 atoms): 414 to 2,956 s each on 16 vCPUs (AMD EPYC, Intel Xeon).", "r²SCAN+rVV10 force constants by finite differences in the DFT code (1 atoms): 29 s on 8 vCPUs (AMD EPYC).", "single points on a second search's paths with the learned potential PET-MAD and D3(BJ) (81 atoms): 24 s on 4 vCPUs (Intel Xeon).", "r²SCAN+rVV10 search for saddles and their ends in the DFT code, with the learned potential PET-MAD choosing the steps (81 atoms): 4,369 s on 16 vCPUs (AMD EPYC).", "rev-vdW-DF2 single points on 3 structures in the DFT code, with a search for lower electronic states (81 atoms): 836 s on 16 vCPUs (AMD EPYC 9755).", "RPBE single points on 3 structures in the DFT code, with a search for lower electronic states (81 atoms): 1,765 s on 16 vCPUs (Intel Xeon).", "HSE06-D3(BJ) single points on 3 structures in the DFT code, with a search for lower electronic states (81 atoms): 2,969 s on 32 vCPUs (Intel Xeon).", "single points of a molecule or a capped cluster in HSE06-D3(BJ), ωB97M-V, r²SCAN+rVV10, in a triple-zeta basis, in the DFT code, 6 runs (25 to 29 atoms): 35 to 148 s each on 16 vCPUs (AMD EPYC, AMD EPYC 9755, Intel Xeon).", "single points of a molecule or a capped cluster in HSE06-D3(BJ), ωB97M-V, r²SCAN+rVV10, in a triple-zeta basis, in the DFT code (1 atoms): 4 s on 8 vCPUs (AMD EPYC).", "search for open lines to the bond with the learned potential PET-MAD and D3(BJ) (81 atoms): 223 s on 16 vCPUs (AMD EPYC).", "r²SCAN+rVV10 search for a direct attack in the DFT code, with the learned potential PET-MAD choosing the steps, 5 runs (81 atoms): 870 to 8,597 s each on 16 vCPUs (AMD EPYC, Intel Xeon).", "first guesses at the step's saddles with the learned potential PET-MAD and D3(BJ) (81 atoms): 292 s on 16 vCPUs (AMD EPYC).", "relaxations with a learned potential, and not DFT (81 atoms): 18 s on one shared H100.", "checks of the proposed structures with the learned potential PET-MAD and D3(BJ) (81 atoms): 14 s on 8 vCPUs (AMD EPYC).", "search for an intact product with the learned potential PET-MAD and D3(BJ) (81 atoms): 261 s on 16 vCPUs (AMD EPYC).", "HSE06-D3(BJ) single point, with a search for lower electronic states (81 atoms): 1,601 s on 32 vCPUs (Intel Xeon)."]}